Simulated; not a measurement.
{"formula": "Rb2O", "space_group": "Fm-3m", "property": "relaxed structure and ground state", "method": {"name": "LDA", "program": "dft", "in_general": "The crystal is relaxed with density functional theory in a plane-wave PAW code, using LDA, the local density approximation, with spin. DFT starts from a learned potential's guess (PET-MAD or PET-OMat) where that lies near the starting structure, and from the starting structure too where the guess goes far. A few collinear magnetic orders are tried wherever a moment survives, and the relaxation keeps the starting symmetry unless such an order lowers it. All this is at 0 K, for perfectly ordered crystals, without zero-point energy, spin–orbit coupling, a Hubbard U or long-range dispersion forces.", "caveats": ["Its PAW files were made for PBE, and in tests two programs' LDA formation energies typically differed by 0.01 eV per atom, and by 0.02 in oxides."]}, "values": {"volume_Å3_per_atom": 23.25, "density_g_per_cm3": 4.45, "formation_energy_eV_per_atom": -1.188, "band_gap_eV": 1.58, "least_direct_gap_eV": 2.43, "magnetic_order": "none"}, "structure": {"cell": {"a": 6.535}, "sites": [["Rb", "8c", 0.25, 0.25, 0.25], ["O", "4a", 0, 0, 0]], "relaxed_in": "LDA", "starting_structure": "a measured one from the Crystallography Open Database", "before_relaxation": {"space_group": "Fm-3m", "cell": {"a": 6.74}, "sites": [["Rb", "8c", 0.25, 0.25, 0.25], ["O", "4a", 0, 0, 0]]}}, "measured": ["Measured at an unlisted temperature: a = 6.740 Å (Wyckoff, Crystal Structures, volume 1, 1963; COD 9009067). The relaxed volume is 8.8% smaller."], "notes_on_the_results": {"notes": ["Relaxed Rb₂O: space group Fm-3m, 3 atoms in the primitive cell, 23.25 Å³ per atom, 4.45 g/cm³", "Neighbours: Rb has 4 O at 2.83 Å [RbO₄ tetrahedron]. O has 8 Rb at 2.83 Å [ORb₈ cube]. The shortest Rb–Rb distance is 3.27 Å.", "Formation energy: −1.188 eV per atom, from bcc Rb (space group Im-3m) and O₂ molecules.", "Magnetism: no moments survive from a start with parallel spins.", "Band gap (LDA): 1.58 eV, indirect, from X to Γ. The least direct gap is 2.43 eV, at Γ."]}, "run_times": {"this_calculation": ["LDA single point, 2 runs (3 atoms): 3 s (5×5×5 k-mesh, spin-polarised) and 3 s (8×8×8 k-mesh) on 4 vCPUs (AMD EPYC).", "LDA relaxation (3 atoms, 5×5×5 k-mesh, 6 steps): 3 s on 4 vCPUs (AMD EPYC).", "LDA single point with band energies, 3 runs (3 atoms, 5×5×5 k-mesh): from 2 s (bands at 47 k-points) to 3 s (bands at 11 k-points) on 4 vCPUs (AMD EPYC), summing to 7 s.", "Together these used 64 vCPU-seconds."]}}